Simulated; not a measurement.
{"formula": "Rb3Y3HfSe8", "space_group": "R-3m", "property": "spin–orbit splittings at the band edges", "method": {"name": "r²SCAN with spin–orbit coupling", "program": "dft", "known_error": "In our tests on 11 semiconductors with no atom heavier than tellurium, r²SCAN's split-off energies were typically 5% under the measured ones (in Carrier and Wei, arXiv:cond-mat/0403409), while its gaps are usually too narrow, and its spin splittings have had only one test against measurement (Sakano et al., arXiv:1205.3005)."}, "notes": ["The bands, and so the gap, were made self-consistent with spin–orbit coupling, with no atom moved.", "The crystal has an inversion, which with time reversal keeps every level twofold, so no band's spins are split.", "The remaining notes are on the crystal's structure and ground state.", "The gap in r²SCAN+rVV10 is typically 20 to 30% too narrow, by our tests.", "With spin–orbit coupling a gap in r²SCAN+rVV10 is usually too narrow, so it needn't be nearer the real one than the gap without."], "caution": "Some of these results are doubtful; see the notes after them.", "structure": {"cell": {"a": 8.183, "c": 24.142}, "sites": [["Rb", "9d", 0.5, 0, 0.5], ["Y", "9e", 0.5, 0, 0], ["Hf", "3a", 0, 0, 0], ["Se", "6c", 0, 0, 0.2675], ["Se", "18h", 0.1581, 0.8419, 0.0633]], "relaxed_in": "r²SCAN+rVV10", "starting_structure": "a calculated one from the Alexandria database"}, "values": {"r²SCAN_gap_without_the_coupling_eV": 1.9, "r²SCAN_gap_with_the_coupling_eV": 1.75, "valence_top_at": "Γ", "conduction_bottom_at": "Γ", "valence_spin_splitting_meV": 0, "valence_spin_splitting_coefficient_α_eV_Å": 0, "conduction_spin_splitting_meV": 0, "conduction_spin_splitting_coefficient_α_eV_Å": 0}, "ground_state": {"method": "r²SCAN+rVV10", "program": "dft", "energy_above_hull_meV_per_atom": 7, "magnetic_order": "none"}, "notes_on_the_results": {"notes": ["Without the coupling, the valence edge at Γ has three levels within 460 meV. With it, the second pair of levels there lies 204 meV lower than the first, and the third 693 meV lower. The closest fit to one threefold level has a split-off energy of 413 meV. That doesn't count as a value, since levels so far apart may be unrelated, and fit by chance.", "Without the coupling, the conduction edge at Γ has three levels within 251 meV. With it, the second pair of levels there lies 243 meV higher than the first, and the third 281 meV higher. The closest fit to one threefold level has a split-off energy of 66 meV. That doesn't count as a value, since unrelated levels can fit an energy so far under their spread by chance."]}, "run_times": {"this_property": ["r²SCAN single point, 2 runs (15 atoms): 13 s (25 k-points) and 24 s (108 k-points) on 4 vCPUs (Intel Xeon).", "r²SCAN single point with band energies (15 atoms, 25 k-points, bands at 35 k-points): 12 s on 16 vCPUs (Intel Xeon).", "r²SCAN single point with band energies (15 atoms, 25 k-points, bands at 3 k-points): 13 s on 4 vCPUs (Intel Xeon).", "r²SCAN+SOC single point with band energies (15 atoms, 25 k-points, with a search for the band edges over many further k-points): 19 s on 16 vCPUs (Intel Xeon).", "Together these used 12 vCPU-minutes."]}}